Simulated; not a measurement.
{"formula": "CaAuScSe3", "space_group": "P2_1/m", "property": "optical response and colour of a metal", "method": {"name": "r²SCAN", "program": "dft", "known_error": "In our tests on 21 metals, its reflectance near 633 nm missed the measured one by 4 percentage points in the median, but by 19 to 28 in copper, TiN and AuAl₂, and in an earlier test by 38 in VN."}, "notes": ["The spectrum is that of independent particles, without local fields or spin–orbit coupling. The free electrons' damping isn't calculated, but taken as 0.1 eV. The transitions between bands are smeared by 0.1 eV, and their lifetimes, which would smooth peaks and dips, are left out.", "A reflectance is a flat surface's at normal incidence, and the colour is that of its mirror reflection in daylight. They and ε are means over polarisations. The film is free-standing and has that mean ε, and the sunlight is AM1.5G. The sphere is far smaller than the wavelength, and a value for a range is a mean over photon energy."], "caution": "Some of these results are doubtful; see the notes after them.", "structure": {"cell": {"a": 7.715, "b": 3.94, "c": 9.341, "beta": 105.38}, "sites": [["Ca", "2e", 0.2281, 0.25, 0.2703], ["Au", "2e", 0.1217, 0.25, 0.5788], ["Sc", "2e", 0.681, 0.25, 0.1708], ["Se", "2e", 0.0761, 0.25, 0.8459], ["Se", "2e", 0.5756, 0.25, 0.8668], ["Se", "2e", 0.6777, 0.25, 0.4679]], "relaxed_in": "r²SCAN", "starting_structure": "a calculated one from the Open Quantum Materials Database"}, "values": {"unscreened_plasma_energy_of_free_electrons_eV": null, "polarisation_of_plasmon_and_onset": "none, as they are those of the mean ε", "lowest_plasmon_eV": null, "interband_onset_eV": null, "reflectance_percent": {"450 nm": 36, "550 nm": 33, "633 nm": 32, "650 nm": 32}, "permittivity_at_633_nm": {"ε1": 12, "ε2": 3.9}, "interband_ε2": {"0.5 eV": 1.8, "0.75 eV": 1.2, "1 eV": 1.9, "1.25 eV": 3.3, "1.5 eV": 2.8, "2 eV": 4.1, "3 eV": 8.9, "5 eV": 7.9}, "colour_CIELAB": {"L*": 64, "a*": 0, "b*": -3, "C*": 3}, "sunlight_absorbed_by_an_opaque_piece_percent": 69, "daylight_through_a_10_nm_film_percent": 51, "width_of_hyperbolic_range_eV": 0.0, "absorption_of_a_small_sphere_in_water_um2_per_um3": {"400 to 700 nm": 6.7, "700 to 1350 nm": 1.8}, "mean_interband_ε2_from_800_to_2500_nm": 2.2}, "ground_state": {"method": "r²SCAN", "program": "dft", "energy_above_hull_meV_per_atom": 84, "magnetic_order": "none"}, "notes_on_the_results": {"notes": ["In this method it is a semimetal, whose few free carriers depend on how the Fermi level is smeared. Their plasma energy comes out about 0.3 eV (0.4 along b, 0.3 at 8° from a and 0.2 nearly perpendicular to the ab plane), which is too rough to count as a value, and the plasmon gets none either.", "Up to 8 eV, the mean ε₂ of the transitions between bands has a local peak of 10 at 3.2 eV. It is already over 1 at 0.3 eV, the lowest energy that is looked at, so no onset is given.", "At 633 nm, depending on the polarisation, the reflectance runs from 31 to 33%, a contrast of 2 points.", "The absorption of a small sphere of it in water has no strong, clear peak between 0.5 and 5 eV, but rises to 42 μm² per μm³ by 5 eV. The sphere's plasmon needs ε₁ near −3.5 and a small ε₂.", "From 6.66 eV to 7.21 eV, ε₁ is negative for one polarisation and positive for another, and that is the widest of several such stretches. But to count as hyperbolic it has to be larger in size than ε₂ in both, and no such range is 0.05 eV wide. Within that stretch it comes nearest at 6.77 eV, where ε is −0.46 + 7.0i at 36° from c and 0.47 + 7.0i along b.", "The remaining notes are on the crystal's structure and ground state.", "The ground state's bands, in r²SCAN, touch or overlap only slightly, and that functional can close a real gap."]}, "run_times": {"this_property": ["r²SCAN single point with independent-particle optics (12 atoms, 240 k-points, 120-point k-mesh for the optics, 185 bands, k·p interpolation between the k-points): 45 s on 16 vCPUs (AMD EPYC)."]}}